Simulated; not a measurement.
{"formula": "MnSeO4·H2O", "space_group": "C2/c", "property": "band gap and magnetic moments under pressure", "method": {"name": "r²SCAN+U (U = 1.7 eV on Mn), from cells of slightly less and more volume with the shape and atoms relaxed, at 0 K", "program": "dft", "known_error": "In our tests of r²SCAN on nine mostly stiff crystals without moments, the gap's dE/d ln V was on average 1.0 eV from the measured one and its dE/dP 7 meV per GPa, though a soft crystal's error per GPa can be many times that, and those tests say nothing of a magnet's slopes."}, "notes": ["The remaining notes are on the crystal's structure and ground state.", "In our tests on oxides of divalent Mn or Ni, the gap in r²SCAN with a U was mostly too narrow, by up to 1.8 eV.", "r²SCAN+U can choose the wrong magnetic order, or give one to a crystal that really has none."], "caution": "Some of these results are doubtful; see the notes after them.", "values": {"gap_slope_with_pressure_meV_per_GPa": -26.2, "gap_slope_with_log_volume_eV": 0.98, "least_direct_gap_slope_with_log_volume_eV": 0.52, "log_moment_slope_with_log_volume": 0.02, "hydrostatic_bulk_modulus_GPa": 37.5}, "structure": {"cell": {"a": 7.106, "b": 8.265, "c": 7.884, "beta": 116.13}, "sites": [["Mn", "4c", 0.25, 0.25, 0], ["H", "8f", 0.0834, 0.0411, 0.7076], ["Se", "4e", 0, 0.4137, 0.25], ["O", "4e", 0, 0.8886, 0.25], ["O", "8f", 0.0119, 0.3017, 0.0836], ["O", "8f", 0.2109, 0.4695, 0.8408]], "relaxed_in": "r²SCAN+U (U = 1.7 eV on Mn)", "starting_structure": "a calculated one from the Materials Project"}, "ground_state": {"method": "r²SCAN+U", "program": "dft", "energy_above_hull_meV_per_atom": 22, "band_gap_eV": 2.72, "magnetic_order": "antiferromagnetic"}, "notes_on_the_results": {"notes": ["With 2% less and more volume (steps of 0.02 in ln V), and the shape and atoms relaxed, in the same magnetic order, the pressure changes by +0.78 and −0.72 GPa, which is a bulk modulus of 37.5 GPa. Each 1% of volume changes a by 0.13%, b by 0.38% and c by 0.28%, and the angles too.", "The r²SCAN+U gap changes by −18 meV when squeezed and by +21 meV when stretched, so dE/d ln V is 0.98 eV and dE/dP is −26.2 meV per GPa.", "The least direct gap changes by −9 meV when squeezed and by +12 meV when stretched, so its dE/d ln V is 0.52 eV and its dE/dP is −13.7 meV per GPa.", "The integral of the spin density's size, which is 0.55 μB per atom, changes by −0.05% when squeezed and by +0.05% when stretched, so d ln m/d ln V is 0.02.", "A slope of under 1 eV in the volume is within the method's error, so even its sign is unsure."]}, "run_times": {"this_property": ["r²SCAN+U relaxation in a fixed cell, 7 runs (36 atoms, 120 k-points, spin-polarised): from 36 s (2 steps) to 1.7 min (6 steps) on 16 vCPUs (AMD EPYC), summing to 7.3 min.", "r²SCAN+U single point with band energies, 3 runs (36 atoms, 120 k-points, bands at 37 k-points, spin-polarised): 34 to 45 s each on 16 vCPUs (AMD EPYC), summing to 1.9 min.", "Together these used 2.4 vCPU-hours."]}}